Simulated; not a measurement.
{"formula": "CaSn2S3", "space_group": "P-3m1", "property": "effective masses", "method": {"name": "r²SCAN without spin–orbit coupling or phonons, as the bare bands' conductivity masses, averaged over each edge's carriers at 300 K", "program": "The DFT code and BoltzTraP2 26.3.1", "known_error": "In our tests against HSE06 with spin–orbit coupling, r²SCAN's mean masses were 8% off for the electrons of 12 semiconductors and 13% off for the holes of nine, which were mostly too light."}, "notes": ["A carrier's mass is the harmonic mean over directions.", "The distance to the next band is the least at one k-point, among the states within 0.1 eV of the edge.", "Spin–orbit coupling on its heavy atoms can change the masses markedly."], "caution": "The crystal's structure or ground state is in some doubt; see the notes after the results.", "values": {"electron_mass_mₑ": 0.29, "electron_masses_by_direction_mₑ": {"in the ab plane": 0.24, "along c": 0.48}, "electron_density_of_states_mass_mₑ": 0.27, "effective_density_of_conduction_states_at_300_K_per_cm3": 3.6e+18, "conduction_bottom_at": "Γ", "distance_to_the_next_conduction_band_eV": 1.11, "hole_mass_mₑ": 0.24, "hole_masses_by_direction_mₑ": {"in the ab plane": 0.22, "along c": 0.27}, "hole_density_of_states_mass_mₑ": 0.22, "effective_density_of_valence_states_at_300_K_per_cm3": 2.6e+18, "valence_top_at": "Γ", "distance_to_the_next_valence_band_eV": 2.06}, "structure": {"cell": {"a": 4.093, "c": 10.107}, "sites": [["Ca", "1a", 0, 0, 0], ["Sn", "2d", "1/3", "2/3", 0.3322], ["S", "1b", 0, 0, 0.5], ["S", "2d", "1/3", "2/3", 0.8407]], "relaxed_in": "r²SCAN", "starting_structure": "a calculated one from the Open Quantum Materials Database"}, "ground_state": {"method": "r²SCAN", "program": "dft", "energy_above_hull_meV_per_atom": 101, "magnetic_order": "none"}, "notes_on_the_results": {"notes": ["The remaining notes are on the crystal's structure and ground state.", "Another structure of this formula, one from Alexandria in space group I4/mmm, lies 26 meV per atom below the crystal.", "At its size, the gap in r²SCAN is typically 20 to 40% too narrow, by our tests, and can be under half the real one."]}, "run_times": {"this_property": ["r²SCAN single point with band energies, 4 runs (6 atoms, 144 k-points): from 8 s (bands at 31 k-points) to 16 s (bands at 132 k-points) on 4 vCPUs (Intel Xeon), summing to 48 s.", "r²SCAN single point with band energies, 2 runs (6 atoms, 144 k-points, bands at 320 k-points): 10 to 11 s each on 16 vCPUs (Intel Xeon).", "BoltzTraP2, band interpolation and Boltzmann transport (6 atoms, 2 bands, 298 irreducible k-points): 16 s on 4 vCPUs (Intel Xeon).", "Together these used 9.9 vCPU-minutes."]}}